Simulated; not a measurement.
{"formula": "La4YSc3Se8", "space_group": "R-3m", "property": "Bader charges", "method": {"name": "r²SCAN, with Bader's analysis of the density", "program": "our DFT code", "known_error": "In our tests on over 100 crystals, our DFT code's and VASP's mean charges of an element differed by 0.01 e in the median, and by about 0.3 e at most, in perchlorates, where our DFT code's match a calculation with all the electrons."}, "notes": ["A Bader charge is not an oxidation state: in a salt it's usually smaller, and in an alloy it also counts how the atoms share the space.", "Our own script averages the atoms' charges, and gives any maximum of the density on a bond between two like atoms of a non-metal or metalloid to those atoms.", "Electrons between the atoms, as in an electride, count as an atom's unless the density has a maximum there."], "structure": {"cell": {"a": 8.124, "c": 20.73}, "sites": [["La", "3a", 0, 0, 0], ["La", "9e", 0.5, 0, 0], ["Y", "3b", 0, 0, 0.5], ["Sc", "9d", 0.5, 0, 0.5], ["Se", "6c", 0, 0, 0.2385], ["Se", "18h", 0.1628, 0.8372, 0.0934]], "relaxed_in": "r²SCAN", "starting_structure": "a calculated one from the Alexandria database"}, "values": {"mean_charges_e": {"La": 1.43, "Y": 1.77, "Sc": 1.63, "Se": -1.55}, "mean_basin_volumes_Å3": {"La": 23.9, "Y": 15.5, "Sc": 11.9, "Se": 31.0}}, "ground_state": {"method": "r²SCAN", "program": "our DFT code", "energy_above_hull_meV_per_atom": 37, "magnetic_order": "none"}, "run_times": {"this_property": ["Our DFT code, r²SCAN single point with Bader charges (16 atoms, 8×8×8 k-mesh): 52 s on 16 vCPUs (Intel Xeon)."]}}